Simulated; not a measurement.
{"formula": "MgS", "space_group": "F-43m", "property": "point defect", "of": {"defect": "P on S's site"}, "method": {"name": "HSE06 supercell at one k-point, with the atoms held where r²SCAN left them after a search in PBEsol, and corrected for its size", "program": "VASP 6.6.1, with our DFT code for the band gap and the permittivities, and pydefect 0.10.1 for the correction", "known_error": "Only two deep acceptors' levels were checked, which were 0.06 and 0.13 eV deeper than measured."}, "notes": ["The remaining notes are on the crystal's structure and ground state.", "The gap in r²SCAN is typically 20 to 30% too narrow, by our tests."], "caution": "Some of these results are doubtful; see the notes after them.", "structure": {"cell": {"a": 5.663}, "sites": [["Mg", "4a", 0, 0, 0], ["S", "4c", 0.25, 0.25, 0.25]], "relaxed_in": "r²SCAN", "starting_structure": "a calculated one from the Open Quantum Materials Database"}, "values": {"host_band_gap_eV": 4.53, "stable_charges": [3, 1, 0, -1], "transition_levels": [{"charges": "+3/+1", "above_valence_band_eV": 0.88, "below_conduction_band_eV": 3.65}, {"charges": "+1/0", "above_valence_band_eV": 1.34, "below_conduction_band_eV": 3.18}, {"charges": "0/-1", "above_valence_band_eV": 2.1, "below_conduction_band_eV": 2.42}]}, "ground_state": {"method": "r²SCAN", "program": "our DFT code", "energy_above_hull_meV_per_atom": 31, "magnetic_order": "none"}, "notes_on_the_results": {"notes": ["Charges from +3 to −1 were calculated, in a supercell of 54 atoms whose images lie 12.0 Å apart. There, at one mean-value k-point, away from Γ, VASP relaxed 20 defect structures with PBEsol, and then, with r²SCAN, the best at each charge that the defect held. A relaxation stops, often at its first step in the second functional, once it is predicted to gain under 4 meV more in the first or 8 meV in the second, and that gain is counted. One that runs out of steps may have up to 50 meV left. The size correction (after Kumagai and Oba) uses a static permittivity of 6.2.", "VASP then ran HSE06 on five of the defect's structures and on the perfect cell, with the atoms held. Those are the states that were stable in r²SCAN or might become so, and the hybrid hasn't tested any other charge. The valence-band top is the perfect cell's highest level, moved by r²SCAN's step from its k-point to the true top, and the gap of 4.5 eV is HSE06's by our DFT code.", "As the Fermi level rises through the gap, the defect's charge goes from +3 to +1, then 0, then −1. (+3/+1) lies 0.88 eV above the valence-band top and 3.65 eV below the conduction-band bottom. It takes more than one electron at once (negative U), and there the charge +2 lies 0.36 eV higher. (+1/0) lies 1.34 eV above the valence-band top and 3.18 eV below the conduction-band bottom. (0/−1) lies 2.10 eV above the valence-band top and 2.42 eV below the conduction-band bottom.", "Counting from the valence-band top, the study from r²SCAN's energies, in the same gap, has (+3/+1) at 0.83 eV; (+1/0) at 1.15 eV; (0/−1) at 2.15 eV.", "At a charge of −1, it has 4 Mg at 2.41 Å, where S had 4 Mg at 2.45 Å. At a charge of 0, with one unpaired electron and 68% of the atoms' spin on one P, it has 4 Mg at 2.48 to 2.57 Å, where S had 4 Mg at 2.45 Å. At a charge of +1, it has 1 S at 2.23 Å and 3 Mg at 2.52 to 2.60 Å, where S had 4 Mg at 2.45 Å (of which 1 Mg is now 2.76 Å away), and lies 0.6 Å off the site, and one S atom has moved 1.2 Å towards the defect's site. At a charge of +3, it has 2 S at 2.18 to 2.23 Å, where S had 4 Mg at 2.45 Å (of which 4 Mg are now 2.67 to 4.40 Å away), and lies 2.1 Å off the site, and one Mg atom has moved 2.1 Å away from the defect's site.", "At a charge of +3 it has moved so far that it is really an interstitial beside a vacancy. Only the nearest neighbours are listed, so longer bonds may be left out.", "HSE06 often makes so wide a gap too narrow, by a few tenths of an eV or, in the widest, by over 2 eV, so levels may lie further from one edge or both than is given, and one just inside the true gap may be missed.", "The remaining notes are on the crystal's structure and ground state.", "The crystal lies 31 meV per atom above another structure of this formula, a measured one (COD 9008672) in space group Fm-3m."]}, "run_times": {"this_property": ["Our DFT code, r²SCAN single point (2 atoms, 6×6×6 k-mesh): 3 s on 4 vCPUs (Intel Xeon Platinum 8488C).", "Our DFT code, HSE06 single point with band energies (2 atoms, 5×5×5 k-mesh, bands at 2 k-points): 6 s on 16 vCPUs (AMD EPYC).", "Our DFT code, r²SCAN single point with band energies (2 atoms, 7×7×7 k-mesh, bands at 4 k-points): 3 s on 4 vCPUs (AMD EPYC 9R45).", "Our DFT code, r²SCAN DFPT Γ-point phonons, permittivity and Born charges with their ground state (2 atoms, 6×6×6 k-mesh, further k-points of its own for the field's response): 6 s on 4 vCPUs (Intel Xeon 6975P-C).", "pydefect, finite-size charge corrections, 25 runs: 2 to 3 s each on 4 vCPUs (AMD EPYC), summing to 52 s.", "Its runs, timed or not, include those on the perfect crystal, and the semilocal search for the defect's structures."]}}